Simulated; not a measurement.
{"formula": "C26H28CoN2O10", "space_group": "P-1", "property": "relaxed structure and formation energy", "method": {"name": "r²SCAN+rVV10", "program": "dft", "known_error": "On molecular and organic crystals with hydrogen in our tests, none with a Hubbard U, it put 14 formation energies 0.1 eV per atom below their measured enthalpies, and made volumes 5% too small, on average. Its competing phases and elements may have used any of our builds. Put on one zero, their energies agreed within 0.13 meV per atom in nine of ten, but about one magnetic run in fifty ended in another state."}, "notes": ["The hull is built from a list of measured and predicted phases of these elements, in the same method. Most of those were relaxed by a learned potential and then loosely by DFT, which in a few left the potential's cell as it was.", "In our tests the cohesive energies of 22 transition metals missed by 0.4 eV per atom on average, and a compound carries its elements' errors in proportion.", "The formation energy leaves out zero-point energy, which matters with so much hydrogen.", "The cohesive energy is relative to free atoms, and not to free molecules.", "An organic compound can lie far above the hull and still keep, since its bonds change only over high barriers.", "The groups are judged by their atoms' distances, and leave out bonds to metals.", "A label such as H1 counts that element's sites, in the structure's order.", "The formation energy is relative to N₂ molecules, H₂ molecules, ferromagnetic fcc Co (lower in r²SCAN+rVV10 than its usual form), graphite and O₂ molecules.", "Our list of phases has no other structure of this formula, so none was compared.", "Without a U, the gap in r²SCAN+rVV10 of a compound with moments on an open d shell can be several times too narrow.", "r²SCAN+rVV10 can choose the wrong magnetic order, or give one to a crystal that really has none."], "caution": "Some of these results are doubtful; see the notes after them.", "structure": {"cell": {"a": 6.194, "b": 6.866, "c": 15.363, "alpha": 98.64, "beta": 95.66, "gamma": 115}, "sites": [["N", "2i", 0.1808, 0.1291, 0.1326], ["H", "2i", 0.0003, 0.6336, 0.3078], ["H", "2i", 0.0557, 0.1349, 0.3408], ["H", "2i", 0.1375, 0.9479, 0.8194], ["H", "2i", 0.1047, 0.6784, 0.9364], ["H", "2i", 0.1477, 0.6782, 0.4682], ["H", "2i", 0.1537, 0.337, 0.9233], ["H", "2i", 0.1424, 0.181, 0.5884], ["H", "2i", 0.2702, 0.7869, 0.0314], ["H", "2i", 0.2641, 0.6954, 0.749], ["H", "2i", 0.3023, 0.5793, 0.5811], ["H", "2i", 0.299, 0.2339, 0.7505], ["H", "2i", 0.3803, 0.2867, 0.9318], ["H", "2i", 0.3838, 0.8651, 0.599], ["H", "2i", 0.483, 0.7819, 0.9031], ["Co", "1a", 0, 0, 0], ["C", "2i", 0.0563, 0.1099, 0.1999], ["C", "2i", 0.1639, 0.1546, 0.2887], ["C", "2i", 0.187, 0.6705, 0.3309], ["C", "2i", 0.2409, 0.6648, 0.1713], ["C", "2i", 0.2703, 0.6956, 0.4211], ["C", "2i", 0.3384, 0.6935, 0.2681], ["C", "2i", 0.3313, 0.2249, 0.6123], ["C", "2i", 0.4115, 0.2208, 0.309], ["C", "2i", 0.4211, 0.2033, 0.1527], ["C", "2i", 0.4186, 0.2519, 0.7021], ["C", "2i", 0.4558, 0.744, 0.5992], ["C", "2i", 0.4583, 0.7504, 0.7607], ["C", "2i", 0.4874, 0.2548, 0.5504], ["O", "2i", 0.0132, 0.5727, 0.1469], ["O", "2i", 0.199, 0.8209, 0.978], ["O", "2i", 0.2431, 0.28, 0.96], ["O", "2i", 0.3918, 0.7379, 0.1208], ["O", "2i", 0.3882, 0.2325, 0.4644]], "relaxed_in": "r²SCAN+rVV10", "before_relaxation": {"source": "a measured one from the Crystallography Open Database", "space_group": "P-1", "cell": {"a": 6.27, "b": 7.007, "c": 15.402, "alpha": 97.89, "beta": 95.92, "gamma": 114.31}, "sites": [["N", "2i", 0.1823, 0.1262, 0.134], ["H", "2i", 0.0223, 0.6306, 0.3106], ["H", "2i", 0.082, 0.1391, 0.3357], ["H", "2i", 0.0996, 0.9349, 0.8101], ["H", "2i", 0.117, 0.705, 0.937], ["H", "2i", 0.1638, 0.6757, 0.461], ["H", "2i", 0.171, 0.302, 0.917], ["H", "2i", 0.1834, 0.1934, 0.5942], ["H", "2i", 0.25, 0.79, 0.021], ["H", "2i", 0.2956, 0.7052, 0.75], ["H", "2i", 0.32, 0.6019, 0.5844], ["H", "2i", 0.324, 0.2385, 0.7432], ["H", "2i", 0.382, 0.3, 0.945], ["H", "2i", 0.3829, 0.8465, 0.5967], ["H", "2i", 0.4972, 0.784, 0.8932], ["Co", "1a", 0, 0, 0], ["C", "2i", 0.0638, 0.109, 0.2023], ["C", "2i", 0.1714, 0.1529, 0.2904], ["C", "2i", 0.1816, 0.6644, 0.3295], ["C", "2i", 0.2337, 0.6582, 0.1697], ["C", "2i", 0.266, 0.6913, 0.4201], ["C", "2i", 0.3319, 0.6874, 0.2673], ["C", "2i", 0.3434, 0.2304, 0.6134], ["C", "2i", 0.4149, 0.218, 0.3098], ["C", "2i", 0.4171, 0.1974, 0.1533], ["C", "2i", 0.4276, 0.2572, 0.7026], ["C", "2i", 0.4499, 0.7443, 0.5987], ["C", "2i", 0.46, 0.7549, 0.7607], ["C", "2i", 0.496, 0.2583, 0.5516], ["O", "2i", 0.0116, 0.5679, 0.1465], ["O", "2i", 0.192, 0.819, 0.9774], ["O", "2i", 0.2433, 0.2697, 0.9573], ["O", "2i", 0.3821, 0.7314, 0.1196], ["O", "2i", 0.3957, 0.2337, 0.4652]]}}, "values": {"formation_energy_eV_per_atom": -0.365, "energy_above_hull_meV_per_atom": 168, "cohesive_energy_eV_per_atom": 4.98, "band_gap_eV": 1.76, "gap_is_direct": true, "least_direct_gap_eV": 1.76, "density_g_per_cm3": 1.69, "volume_Å3_per_atom": 8.59, "magnetic_order": "ferromagnetic", "kind_of_order_is_decided_in_this_method": false, "net_moment_μB_per_formula_unit": 3.0, "covalent_groups_of_non_metals_per_formula_unit": {"C13H10NO3": 2, "H2O": 4}, "dimensions_of_bonding": 0, "is_polar": false, "nearest_neighbours_Å": {"H–O": 0.98, "H–C": 1.08, "C–O": 1.26, "N–C": 1.34, "C–C": 1.38, "N–Co": 2.09}, "neighbours": {"N": "2 C at 1.34 Å (118° apart) and 1 Co at 2.09 Å", "H1, H2, H3, H5, H7, H9, H10, H11, H13 and H14": "1 C at 1.08 to 1.10 Å", "H4 and H6": "1 O at 0.98 Å, facing 1 O at 1.77 to 1.80 Å (O–H···O 169 to 177°)", "H8 and H12": "1 O at 0.98 to 1.00 Å, facing 1 O at 1.65 to 1.75 Å (O–H···O 173 to 178°)", "Co": "2 N at 2.09 Å and 4 O (2 at 2.09 and 2 at 2.10 Å) [CoN₂O₄ octahedron, angles 85 to 95°]", "C1 and C9": "1 H at 1.08 to 1.09 Å, 1 N at 1.34 Å and 1 C at 1.38 to 1.39 Å (N–C–C 122 to 123°)", "C2, C3, C5, C7, C10 and C12": "1 H at 1.08 to 1.09 Å and 2 C at 1.38 to 1.40 Å (C–C–C 119 to 122°)", "C4": "2 O at 1.26 and 1.27 Å (125° apart) and 1 C at 1.50 Å", "C6 and C8": "3 C at 1.39 to 1.50 Å", "C11": "2 H at 1.10 Å (108° apart), 1 O at 1.42 Å and 1 C at 1.49 Å (O–C–C 111°)", "C13": "1 O at 1.36 Å and 2 C at 1.40 Å", "O1 and O4": "1 C at 1.26 to 1.27 Å", "O2 and O3": "2 H at 0.98 to 1.00 Å (105 to 107° apart) and 1 Co at 2.09 to 2.10 Å", "O5": "2 C at 1.36 and 1.42 Å (116° apart)"}, "lowest_mixture_of_other_formulas": [{"formula": "C", "share_of_atoms": 0.381}, {"formula": "H2O", "space_group": "R-3", "share_of_atoms": 0.358, "formation_energy_eV_per_atom": -1.067, "structure_is_from": "the Materials Project"}, {"formula": "NH3·H2O", "space_group": "Pbca", "share_of_atoms": 0.209, "formation_energy_eV_per_atom": -0.675}, {"formula": "CH4", "space_group": "I-43m", "share_of_atoms": 0.037, "formation_energy_eV_per_atom": -0.258, "structure_is_from": "the Materials Project"}, {"formula": "Co", "share_of_atoms": 0.015}], "energy_above_that_mixture_meV_per_atom": 168}, "measured": ["Measured at 100 K: a = 6.270 Å, b = 7.007 Å, c = 15.402 Å, α = 97.89°, β = 95.92° and γ = 114.31° (Tabassum et al., RSC Adv., 2015; COD 7220164). The relaxed volume is 4.2% smaller. In the measured cell, the relaxed fractional coordinates put every atom but H within 0.08 Å of its measured place, and every H within 0.32 Å. A measured place of H is often rough, above all where it was found with X-rays, which hardly see H and put it too near the atom that it is bonded to."], "notes_on_the_results": {"notes": ["DFT reaches this structure both by itself and after a learned potential has taken the relaxation's first steps. No distortion of lower symmetry was looked for, except any that an order of spins or orbitals brings, so the crystal may be unstable against one.", "Another state ties with parallel spins, which are shown by convention.", "The lowest orders that were compared lie within 1 meV per magnetic atom of each other, so in this method the crystal would order only below about 10 K, if at all, unless other pairs of spins couple more strongly.", "The strongest bonds, judged by their lengths, form separate CoC₂₆O₁₀N₂H₂₈ groups, and the shortest contact between those is H–O at 1.65 Å. Between atoms other than H it is O–O at 2.64 Å.", "The magnetic order is undecided, since the lowest states are too close to rank with confidence.", "The band gap is direct, at a point near k = (0.19, 0.23, 0.14). Both edges of the gap belong to the minority spin. The valence bands are as high at the zone-boundary point k = (0, 0.5, −0.5), to within 0.01 eV. The conduction bands are as low at the zone-boundary point k = (0, 0, 0.5), to within 0.01 eV. Here k is in the reciprocal axes of the conventional cell."]}, "run_times": {"relaxation_and_ground_state": ["The learned potential PET-OMat, first guess at the structure, which DFT may not use (67 atoms): 42 s on 4 vCPUs (AMD EPYC).", "r²SCAN+rVV10 single point, 19 runs: from 11 s (67 atoms, 24 k-points, light settings) to 56 s (67 atoms, 72 k-points, spin-polarised) on 16 vCPUs (AMD EPYC), summing to 8.6 min.", "r²SCAN+rVV10 relaxation, 7 runs (spin-polarised): from 28 s (67 atoms, 24 k-points, 2 steps) to 2.1 min (67 atoms, 24 k-points, 11 steps) on 16 vCPUs (AMD EPYC), summing to 8.6 min.", "r²SCAN+rVV10 single point with band energies, 2 runs (67 atoms, 72 k-points, spin-polarised): 81 s (bands at 77 k-points) and 81 s (bands at 52 k-points) on 16 vCPUs (AMD EPYC).", "Together these used 5.3 vCPU-hours."]}}